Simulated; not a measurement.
{"formula": "Mg4RhPt3", "space_group": "P4/mmm", "property": "electric field gradients and quadrupole couplings", "method": {"name": "r²SCAN", "program": "dft", "known_error": "These runs use's own PAW data, which differ from the ground state's."}, "notes": ["The gradients are for atoms at rest. Vzz is the tensor's principal value of largest size. A coupling is the size of eQVzz/h, for the isotope's tabulated quadrupole moment Q (Stone, IAEA, INDC(NDS)-0833, 2021). A site's number counts its element's sites in the structure's order.", "Spin–orbit coupling is left out, which can move the gradients at and beside Pt. In our tests it moved some heavy elements' by next to nothing, and Bi's in Bi₂Se₃ by over half."], "caution": "Some of these results are doubtful; see the notes after them.", "values": {"sites": {"Mg1": {"Vzz_1e21_V_per_m2": 0.11, "asymmetry": 0.0, "isotope": "25Mg", "quadrupole_coupling_size_MHz": 0.51, "highest_NQR_line_MHz": 0.153}, "Mg2": {"Vzz_1e21_V_per_m2": 0.22, "asymmetry": 0.0, "isotope": "25Mg", "quadrupole_coupling_size_MHz": 1.08, "highest_NQR_line_MHz": 0.325}, "Rh": {"Vzz_1e21_V_per_m2": 1.6, "asymmetry": 0.0}, "Pt1": {"Vzz_1e21_V_per_m2": -5.44, "asymmetry": 0.0, "Vzz_axis": "along c"}, "Pt2": {"Vzz_1e21_V_per_m2": -7.37, "asymmetry": 0.0, "Vzz_axis": "along c"}}}, "structure": {"cell": {"a": 3.142, "c": 12.316}, "sites": [["Mg", "2g", 0, 0, 0.12], ["Mg", "2g", 0, 0, 0.3733], ["Rh", "1c", 0.5, 0.5, 0], ["Pt", "1d", 0.5, 0.5, 0.5], ["Pt", "2h", 0.5, 0.5, 0.2479]], "relaxed_in": "r²SCAN", "starting_structure": "a calculated one from the Alexandria database"}, "ground_state": {"method": "r²SCAN", "program": "dft", "energy_above_hull_meV_per_atom": 24, "magnetic_order": "none"}, "notes_on_the_results": {"notes": ["By Löwdin's projections in the DFT code, Pt1's d orbitals hold 9.42 electrons, and dxy + dx²−y² − (dxz + dyz)/2 − dz² is +0.01, with z along the axis of Vzz; Pt2's d orbitals hold 9.42 electrons, and dxy + dx²−y² − (dxz + dyz)/2 − dz² is 0.00, with z along the axis of Vzz. These counts move charge from anions to cations, so they compare only between sites with like neighbours, and to about 0.03 electron. A positive imbalance makes Vzz more positive, but uneven p orbitals, which aren't counted, often outweigh it.", "The gradient at Pt1 and Pt2 is what is left of large parts that cancel.", "At Mg1, Mg2 and Rh, a coarser mesh of k-points may change the gradient by up to a quarter, or by 0.04 × 10²¹ V/m² where it is small.", "We haven't compared a gradient at Pt1 and Pt2 with measurement, so the known error doesn't cover it.", "The remaining notes are on the crystal's structure and ground state.", "Another structure of this formula, one built by analogy with a form of Mg₄Pt₃Cu, in space group I4/mmm, lies 20 meV per atom below the crystal."]}, "run_times": {"this_property": ["r²SCAN single point with electric field gradients (8 atoms, 3,380 k-points): 1.8 min on 4 vCPUs (Intel Xeon).", "r²SCAN single point with electric field gradients on a coarser k-mesh as a check (8 atoms, 1,536 k-points): 50 s on 4 vCPUs (Intel Xeon).", "r²SCAN single point (8 atoms, 726 k-points): 17 s on 4 vCPUs (AMD EPYC).", "Together these used 12 vCPU-minutes."]}}